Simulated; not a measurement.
{"formula": "CeRuSi3", "space_group": "I4mm", "property": "Bader charges", "method": {"name": "r²SCAN, with Bader's analysis of the density", "program": "our DFT code", "known_error": "In our tests on over 100 crystals, our DFT code's and VASP's mean charges of an element differed by 0.01 e in the median, and by about 0.3 e at most, in perchlorates, where our DFT code's match a calculation with all the electrons."}, "notes": ["Sites are numbered by element in the order of the structure's list, and are given only where an element's atoms differ by 0.05 e or more.", "A Bader charge is not an oxidation state: in a salt it's usually smaller, and in an alloy it also counts how the atoms share the space.", "Our own script averages the atoms' charges, and gives any maximum of the density on a bond between two like atoms of a non-metal or metalloid to those atoms.", "Electrons between the atoms, as in an electride, count as an atom's unless the density has a maximum there.", "The remaining notes are on the crystal's structure and ground state.", "r²SCAN leaves the 4f electron of trivalent Ce at the Fermi level, which can make an insulator a metal. A partly filled 4f shell has several states in r²SCAN, and a calculation can end in one that is up to 0.1 eV per atom above the lowest.", "r²SCAN can give a metal moments that are too large, or that the real one lacks, and can choose the wrong order."], "caution": "The crystal's structure or ground state is in some doubt; see the notes after the results.", "structure": {"cell": {"a": 4.193, "c": 9.95}, "sites": [["Ce", "2a", 0, 0, 0], ["Ru", "2a", 0, 0, 0.34], ["Si", "2a", 0, 0, 0.5752], ["Si", "4b", 0, 0.5, 0.2328]], "relaxed_in": "r²SCAN", "starting_structure": "a calculated one from the Materials Project"}, "values": {"mean_charges_e": {"Ce": 1.52, "Ru": -1.48, "Si": -0.01}, "charges_of_unlike_sites_e": {"Si1": -0.42, "Si2": 0.19}, "mean_basin_volumes_Å3": {"Ce": 19.4, "Ru": 20.9, "Si": 15.7}}, "ground_state": {"method": "r²SCAN", "program": "our DFT code", "energy_above_hull_meV_per_atom": 0, "magnetic_order": "antiferromagnetic", "kind_of_order_is_decided_in_this_method": false}, "notes_on_the_results": {"notes": ["The remaining notes are on the crystal's structure and ground state.", "The magnetic order is undecided, since the lowest states are too close to rank with confidence."]}, "run_times": {"this_property": ["Our DFT code, r²SCAN single point with Bader charges (20 atoms, 288 k-points, spin-polarised): 4.5 min on 16 vCPUs (AMD EPYC)."]}}